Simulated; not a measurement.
{"formula": "NaAgCu2F8", "space_group": "I-4", "property": "relaxed structure and formation energy", "method": {"name": "r²SCAN", "program": "dft", "known_error": "On oxides and halides in our tests, it missed measured formation enthalpies by 0.07 eV per atom and volumes by 1% on average. Its competing phases and elements may have used any of our builds. Put on one zero, their energies agreed within 0.13 meV per atom in nine of ten, but about one magnetic run in fifty ended in another state."}, "notes": ["A learned potential took the relaxation's first steps, and DFT finished it. No distortion of lower symmetry was looked for, except any that an order of spins or orbitals brings, so the crystal may be unstable against one.", "The hull is built from a list of measured and predicted phases of these elements, in the same method. Most of those were relaxed by a learned potential and then loosely by DFT, which in a few left the potential's cell as it was.", "In our tests the cohesive energies of 22 transition metals missed by 0.4 eV per atom on average, and a compound carries its elements' errors in proportion.", "A label such as Cu1 counts that element's sites, in the structure's order.", "The formation energy is relative to bcc Na, fcc Ag, fcc Cu and F₂ molecules.", "Our list of phases has no other structure of this formula, so none was compared."], "caution": "Some of these results are doubtful; see the notes after them.", "values": {"formation_energy_eV_per_atom": -1.773, "energy_above_hull_meV_per_atom": 104, "cohesive_energy_eV_per_atom": 3.34, "band_gap_eV": 0.42, "gap_is_direct": false, "least_direct_gap_eV": 0.47, "density_g_per_cm3": 4.59, "volume_Å3_per_atom": 12.35, "magnetic_order": "none", "dimensions_of_bonding": 3, "is_polar": false, "nearest_neighbours_Å": {"Cu–F": 1.76, "Ag–F": 2.25, "Na–F": 2.32}, "neighbours": {"Na": "8 F (4 at 2.32 and 4 at 2.77 Å)", "Ag": "8 F (4 at 2.25 and 4 at 2.76 Å)", "Cu1": "4 F at 1.76 Å [CuF₄ square]", "Cu2": "4 F at 1.80 Å [CuF₄ square]", "F1": "1 Cu at 1.76 Å, 1 Na at 2.32 Å and 1 Ag at 2.76 Å", "F2": "1 Cu at 1.80 Å, 1 Ag at 2.25 Å (Cu–F–Ag 144°) and 1 Na at 2.77 Å"}, "shortest_distances_of_other_pairs_Å": {"Na–Ag": 3.7, "Na–Cu": 3.7, "Ag–Cu": 3.7, "Cu–Cu": 3.7}, "lowest_mixture_of_other_formulas": [{"formula": "Ag3CuF8", "space_group": "R-3m", "share_of_atoms": 0.333, "formation_energy_eV_per_atom": -1.467, "structure_is_by_analogy": true}, {"formula": "Na2Cu2F7", "space_group": "Imma", "share_of_atoms": 0.306, "formation_energy_eV_per_atom": -2.257, "structure_is_from": "Alexandria"}, {"formula": "NaCu2F6", "space_group": "C2/m", "share_of_atoms": 0.25, "formation_energy_eV_per_atom": -2.055, "structure_is_from": "Alexandria"}, {"formula": "CuF3", "space_group": "R-3c", "share_of_atoms": 0.111, "formation_energy_eV_per_atom": -1.662, "structure_is_from": "our own calculations"}], "energy_above_that_mixture_meV_per_atom": 104}, "structure": {"cell": {"a": 5.437, "c": 10.027}, "sites": [["Na", "2a", 0, 0, 0], ["Ag", "2c", 0, 0.5, 0.25], ["Cu", "2b", 0, 0, 0.5], ["Cu", "2d", 0, 0.5, 0.75], ["F", "8g", 0.1236, 0.298, 0.4934], ["F", "8g", 0.1385, 0.7995, 0.7578]], "relaxed_in": "r²SCAN", "before_relaxation": {"source": "a calculated one from the Alexandria database", "space_group": "I-4", "cell": {"a": 5.518, "c": 10.463}, "sites": [["Na", "2a", 0, 0, 0], ["Ag", "2c", 0, 0.5, 0.25], ["Cu", "2b", 0, 0, 0.5], ["Cu", "2d", 0, 0.5, 0.75], ["F", "8g", 0.1252, 0.2983, 0.4914], ["F", "8g", 0.1427, 0.7984, 0.76]]}}, "notes_on_the_results": {"notes": ["With a gap as narrow as this crystal's, r²SCAN can put the wrong valley lowest, as it does in Ge.", "Through its 8 F, Na shares edges with 4 Ag, and corners with 8 Cu. Through its 8 F, Ag shares edges with 4 Na, and corners with 8 Cu. Through its 4 F, each Cu shares corners with 4 Na and 4 Ag.", "No lower state came from starting with parallel or opposed spins.", "The band gap is indirect, from the zone-boundary point k = (0.5, 0.5, 0.5) to Γ. The least direct gap lies at a point near k = (0.5, 0.13, 0.04). Here k is in the reciprocal axes of the conventional cell.", "In r²SCAN, a gap as narrow as this crystal's is often half the real one, or less."]}, "run_times": {"relaxation_and_ground_state": ["The learned potential PET-MAD, first guess at the structure, which DFT may not use (12 atoms): 13 s on 4 vCPUs (AMD EPYC).", "r²SCAN single point (12 atoms, 75 k-points, spin-polarised): 55 s on 4 vCPUs (Intel Xeon).", "r²SCAN relaxation (12 atoms, 128 k-points, 8 steps): 39 s on 4 vCPUs (Intel Xeon).", "r²SCAN relaxation (12 atoms, 245 k-points, 2 steps): 16 s on 16 vCPUs (Intel Xeon).", "r²SCAN single point, 3 runs (12 atoms): from 10 s (128 k-points, light settings) to 20 s (128 k-points, spin-polarised, light settings) on 4 vCPUs (Intel Xeon), summing to 45 s.", "r²SCAN single point with band energies (12 atoms, 144 k-points, bands at 127 k-points): 17 s on 16 vCPUs (Intel Xeon).", "r²SCAN single point with band energies (12 atoms, 144 k-points, bands at 41 k-points): 28 s on 4 vCPUs (Intel Xeon).", "Together these used 21 vCPU-minutes."]}}